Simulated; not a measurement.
{"film": "amorphous TeO₂", "guest": "Mo", "charge": "+3", "method": "Plane-wave PAW DFT in our DFT code, at Γ, in fixed periodic cells with one added atom of the guest. Many starts were proposed by a learned potential, and r²SCAN found every structure here, with a cutoff of 330 eV, coarse grids and a held total spin. Energies are single points at those structures, with a free spin and the program's search for lower electronic states, in r²SCAN, r²SCAN+rVV10 and PBEsol at 570 eV, and in HSE06 and DD-PBE0 at 510 eV. (The cutoffs are smooth, and the program's warnings quote their upper ends, 10% higher.) Another method may prefer another site, spin or path than r²SCAN's. DD-PBE0 is PBE0 with 1/ε∞ of exact exchange, here 0.22. A full shell with a wide gap was tested for a magnetic state only in r²SCAN. There is no spin–orbit coupling, and no thermal or zero-point term. A cell's highest filled and lowest empty Kohn–Sham levels are given where they lie at the guest, shifted for its images, which can put them outside the gap.", "cells": "The film is modelled by 6 periodic cells, with no surface, which were chosen from 8 for a low energy and a wide gap. First the learned potential PET-MAD-S 1.6 quenched them from the melt at a median rate of about 50 K/ps, with springs to keep hot anions from pairing. r²SCAN, in an earlier build of our DFT code, then aged each by keeping whichever of over 100 local disturbances lowered it, and r²SCAN+rVV10 relaxed it to zero stress. This record uses 2 of them.", "check_against_measurements": "This film and charge haven't been checked. In the method's main check, which it missed, singly charged ions' barriers in SiO₂ and As₂Se₃ were about a quarter too low. Six looser comparisons were from 56% too low to 31% too high, and four disputed or doubtful measurements were missed by factors of 2 to 9.", "known_errors": "Cells' barriers scatter by a median 21% of their mean. A missed chain leaves a barrier too high, and a missed site too low. Searched twice as hard from another seed, 11 barriers under 2.8 eV moved by a mean of 7% (37% at worst). Higher ones are usually too high: 11 moved by a mean of 12% (39% at worst), mostly downwards. The RPA, at r²SCAN's structures, differed from 113 full shells' barriers by a mean of 4%, and VASP's r²SCAN from 14 barriers by 1%. In cells four times as large, 9 barriers at charge +1 moved by a mean of 1.4%, and 3 other saddles weren't found again. Real films have rarer and deeper traps, and other defects, than a few small cells do.", "film_alone": {"atoms_in_a_cell": {"O": 68, "Te": 34}, "density_g_per_cm3": 5.61, "r²SCAN_permittivity_at_Γ_as_a_median_of_three_cells": {"static": 24.56, "optical": 4.49}, "gap_at_Γ_eV": {"r²SCAN": 3.12, "r²SCAN+rVV10": 3.09, "PBEsol": 2.74, "HSE06": 3.91, "DD-PBE0": 4.42}}, "definitions": "A cell's barrier is the highest top on the lowest chain of hops found that takes the guest from its lowest site to a site at least 10 Å away, and counts from the lowest site. The search, in r²SCAN, pulled the guest from the low sites in many directions, ran elastic bands between some of them, converged the saddles that mattered, and relaxed to both sides of each. The other methods were run only at the first site and r²SCAN's one or two highest tops, so they can miss their own highest. It's that atom's own barrier, with no field and no other defect. The charge is the whole cell's, and the barrier has no correction for its images. The film's strain energy is that of its atoms as they stand, with the guest taken away, over the untouched film. Its lasting change compares the last site with the first, each emptied and relaxed. Two of the film's atoms count as bonded up to 0.33 Å over their covalent radii's sum, unless both are Si, Ge, B or P and they share two or more N, O or C neighbours. A bond is listed as broken or made only if their distance also changes by over 0.5 Å, and a metal's contacts with metals, Si or Ge aren't listed.", "this_charge's_mean_energy_over_the_stablest_at_mid-gap_eV": {"r²SCAN": 0.21, "HSE06": 0.0}, "methods_spread_percent_of_r²SCAN's": 15, "methods_agree_on_the_cells'_order": true, "rates": {"about": "log₁₀ of the rate a second of such a move, from each method's mean barrier, with an assumed prefactor of 10¹³ a second, no field, and the film and the charge unchanged. An error of 0.2 eV is 1.5 powers of ten at 400 °C.", "100 °C": {"r²SCAN": -43.1, "r²SCAN+rVV10": -42.6, "PBEsol": -36.4, "HSE06": -44.9, "DD-PBE0": -44.4, "r²SCAN's_slowest_and_fastest_cells": [-63.1, -22.9]}, "400 °C": {"r²SCAN": -18.1, "r²SCAN+rVV10": -17.8, "PBEsol": -14.4, "HSE06": -19.1, "DD-PBE0": -18.8, "r²SCAN's_slowest_and_fastest_cells": [-29.2, -6.9]}}, "by_cell": {"cell 2": {"search": "462 pulls (193 of them drawing together atoms of the film that had lost a bond) and 5 bands met 384 sites and 1 converged saddles, in 30,383 force calls, of which the last 14,715 gained little or nothing.", "r²SCAN": {"lowest_site": {"film's_bonds_changed": {"broken": {"Te–O": 5}, "made": {"Te–O": 1}}, "neighbours_Å": "O 1.72, O 1.92, O 1.97, O 1.97, O 1.98", "guest's_Bader_charge_e": 2.51, "cell's_moment_μB": 1.0, "guest's_Hirshfeld_moment_μB": 0.77, "highest_filled_level": {"over_the_film's_valence_edge_eV": 0.93, "share_on_the_guest": 0.48}, "lowest_empty_level": {"over_the_film's_valence_edge_eV": 2.51, "share_on_the_guest": 0.48}, "film's_strain_energy_eV": 9.69, "atoms_within_3.6_Å_of_the_guest_xyz": "O -0.57 -0.82 1.39; O 1.77 0.73 0.16; O -1.33 -0.07 -1.45; O -0.75 1.82 0.09; O 0.87 -1.39 -1.10; Te 3.08 -0.65 0.78; Te -1.80 1.68 -2.21; Te -0.13 -1.99 -2.65; O -0.25 1.21 -3.37"}, "highest_top": {"distance_from_the_lowest_site_Å": 3.5, "film's_bonds_changed_since_then": {"broken": {"Te–O": 3}, "made": {"Te–O": 5}}, "neighbours_Å": "O 1.69, O 1.86, O 1.92, O 1.95", "guest's_Bader_charge_e": 2.39, "cell's_moment_μB": 1.0, "guest's_Hirshfeld_moment_μB": 0.77, "highest_filled_level": {"over_the_film's_valence_edge_eV": 0.64, "share_on_the_guest": 0.49}, "lowest_empty_level": {"over_the_film's_valence_edge_eV": 1.98, "share_on_the_guest": 0.55}, "film's_strain_energy_eV": 14.38}, "hops": [{"top_eV": 5.64, "top_is": "the highest point of a pull or a band, as no saddle converged", "neighbours_at_the_top_Å": "O 1.69, O 1.86, O 1.92, O 1.95", "next_site_eV": 1.42, "neighbours_there_Å": "O 1.74, O 1.75, O 1.76, O 1.93, O 2.49", "guest_moves_Å": 5.5, "film's_largest_move_Å": 4.9, "lesser_sites_passed": 5}, {"top_eV": 4.53, "top_is": "the highest point of a pull or a band, as no saddle converged", "neighbours_at_the_top_Å": "O 1.76, O 1.93, O 1.96, O 1.98, O 2.11, O 2.12, O 2.65", "next_site_eV": 1.66, "neighbours_there_Å": "O 1.73, O 1.84, O 1.90, O 1.98, O 2.02, O 2.15", "guest_moves_Å": 3.1, "film's_largest_move_Å": 2.9, "lesser_sites_passed": 3}, {"top_eV": 4.48, "top_is": "the highest point of a pull or a band, as no saddle converged", "next_site_eV": 1.96, "neighbours_there_Å": "O 1.74, O 1.84, O 1.87, O 1.88, O 1.99", "guest_moves_Å": 1.7, "film's_largest_move_Å": 2.3, "lesser_sites_passed": 1}, {"top_eV": 5.18, "top_is": "the highest point of a pull or a band, as no saddle converged", "neighbours_at_the_top_Å": "O 1.86, O 1.90, O 1.92, O 1.93, O 2.02, O 2.62", "next_site_eV": 1.34, "neighbours_there_Å": "O 1.69, O 1.94, O 1.94, O 1.97, O 2.10", "guest_moves_Å": 1.1, "film's_largest_move_Å": 3.7, "lesser_sites_passed": 3}, {"top_eV": 4.65, "top_is": "the highest point of a pull or a band, as no saddle converged", "neighbours_at_the_top_Å": "O 1.73, O 1.92, O 1.95, O 2.04, O 2.09", "next_site_eV": 2.13, "neighbours_there_Å": "O 1.69, O 1.95, O 1.97, O 1.98, O 2.07", "guest_moves_Å": 2.2, "film's_largest_move_Å": 2.2, "lesser_sites_passed": 5}, {"top_eV": 5.54, "top_is": "the highest point of a pull or a band, as no saddle converged", "neighbours_at_the_top_Å": "O 1.79, O 1.82, O 1.93, O 2.00, O 2.39, O 2.72", "next_site_eV": 3.93, "neighbours_there_Å": "O 1.69, O 1.92, O 1.98, O 2.00, O 2.06", "guest_moves_Å": 3.3, "film's_largest_move_Å": 1.7, "lesser_sites_passed": 2}], "film's_bonds_changed_at_the_end": {"broken": {"Te–O": 29}, "made": {"Te–O": 32}}, "lasting_change_in_the_film_eV": 4.56}}}, "doubts": ["Some of these results are doubtful; see the notes after them."], "notes_on_the_results": {"doubts": ["In cell 1 the guest leaves the film damaged, so a lower way probably exists, which may be a collective one.", "The highest top in cell 2 is the highest point of a pull or a band, as no saddle converged, so it's rough.", "In cell 2 the guest leaves the film damaged, so a lower way probably exists, which may be a collective one."]}, "run_times": ["further relaxations at one charge, in r²SCAN at the searches' cutoff, in our DFT code, 2 runs (103 atoms): 226 to 249 s each on one H100.", "a stretch of the search for hops, in r²SCAN at the searches' cutoff, in our DFT code, 10 runs (103 atoms): 644 to 4,226 s each on one H100.", "searches for saddles and their ends with a learned potential, and not DFT, 6 runs (103 atoms): 460 to 767 s each on one shared H100.", "relaxations of the film with the guest taken out, in r²SCAN at the searches' cutoff, in our DFT code, 3 runs (102 atoms): 247 to 1,013 s each on 4 vCPUs (AMD EPYC, AMD EPYC 9755).", "single points in r²SCAN, with the search for lower states, in our DFT code, 9 runs (102 to 103 atoms): 82 to 1,230 s each on 8 vCPUs (AMD EPYC 9755, Intel Xeon 6975P-C, Intel Xeon Platinum 8488C).", "a stretch of the search for hops, in r²SCAN at the searches' cutoff, in our DFT code (103 atoms): 7,900 s on 16 vCPUs (AMD EPYC 9755).", "bands that could complete a lower chain, in r²SCAN at the searches' cutoff, in our DFT code (103 atoms): 107 s on one H100.", "single points in r²SCAN, then r²SCAN+rVV10, then PBEsol, with the search for lower states, in our DFT code, 6 runs (103 atoms): 254 to 391 s each on 8 vCPUs (AMD EPYC 9755).", "single points in HSE06, then DD-PBE0, with the search for lower states, in our DFT code, 6 runs (103 atoms): 28 to 38 s each on one H100."]}